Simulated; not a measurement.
{"formula": "Li4Y3US8", "space_group": "R-3m", "property": "Bader charges", "method": {"name": "r²SCAN, with Bader's analysis of the density", "program": "our DFT code", "known_error": "In our tests on over 100 crystals, our DFT code's and VASP's mean charges of an element differed by 0.01 e in the median, and by about 0.3 e at most, in perchlorates, where our DFT code's match a calculation with all the electrons."}, "notes": ["A Bader charge is not an oxidation state: in a salt it's usually smaller, and in an alloy it also counts how the atoms share the space.", "Our own script averages the atoms' charges, and gives any maximum of the density on a bond between two like atoms of a non-metal or metalloid to those atoms.", "Electrons between the atoms, as in an electride, count as an atom's unless the density has a maximum there.", "The values leave out spin–orbit coupling.", "The remaining notes are on the crystal's structure and ground state.", "A partly filled 5f shell has several states in r²SCAN, and a calculation can end in one that is up to 0.1 eV per atom above the lowest, with another gap and another ranking of the magnetic orders.", "The ground state's moments on uranium are the spins alone, without the orbital moments that spin–orbit coupling brings. The real moments on uranium, and their order, may be quite different, or they may vanish.", "r²SCAN puts the filled 5f levels of uranium too high and the empty ones too low, which can close a gap, and then makes its magnetic order unreliable.", "r²SCAN can give a metal moments that are too large, or that the real one lacks, and can choose the wrong order."], "caution": "The crystal's structure or ground state is in some doubt; see the notes after the results.", "structure": {"cell": {"a": 7.87, "c": 18.545}, "sites": [["Li", "3a", 0, 0, 0], ["Li", "9e", 0.5, 0, 0], ["Y", "9d", 0.5, 0, 0.5], ["U", "3b", 0, 0, 0.5], ["S", "6c", 0, 0, 0.2498], ["S", "18h", 0.1691, 0.8309, 0.584]], "relaxed_in": "r²SCAN", "starting_structure": "a calculated one from the Alexandria database"}, "values": {"mean_charges_e": {"Li": 0.91, "Y": 2.0, "U": 1.94, "S": -1.45}, "mean_basin_volumes_Å3": {"Li": 4.0, "Y": 14.3, "U": 20.4, "S": 31.6}}, "ground_state": {"method": "r²SCAN", "program": "our DFT code", "energy_above_hull_meV_per_atom": 20, "magnetic_order": "ferromagnetic", "kind_of_order_is_decided_in_this_method": false}, "notes_on_the_results": {"notes": ["The remaining notes are on the crystal's structure and ground state.", "The magnetic order is undecided, since the lowest states are too close to rank with confidence.", "The ground state's bands, in r²SCAN, touch or overlap only slightly, and that functional can close a real gap.", "Spin–orbit coupling takes the ground state's density of states at the Fermi level from 0.05 to 0.07 per eV per atom."]}, "run_times": {"this_property": ["Our DFT code, r²SCAN single point with Bader charges (16 atoms, 1,024 k-points, spin-polarised): 1.8 min on 16 vCPUs (Intel Xeon)."]}}